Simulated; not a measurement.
{"formula": "CuNbO3", "space_group": "P2_1/c", "property": "point defect", "of": {"defect": "Cl on O's site", "site": ["O", "4e", 0.247, 0.6215, 0.0056]}, "method": {"name": "HSE06 supercell at one k-point, with the atoms held where r²SCAN left them after a search in PBEsol, and corrected for its size", "program": "VASP 6.6.1, with our DFT code for the band gap and the permittivities, and pydefect 0.10.1 for the correction"}, "notes": ["Only the nearest neighbours are listed, so longer bonds may be left out.", "A shallow level's depth isn't the hybrid's own, since the model takes its mass and permittivity from the study in r²SCAN.", "The remaining notes are on the crystal's structure and ground state.", "A real form can lie above another if it is made at high pressure or temperature. DFT can also misrank two forms, as r²SCAN puts rutile above anatase, and hcp Co above bcc.", "r²SCAN binds monovalent Cu in oxides too weakly against divalent Cu and the metal, by about 0.1 eV for each Cu atom in our test against measurement. So it makes Cu₂O unstable against CuO and Cu, though the real one is stable.", "r²SCAN puts Cu's and Ag's filled d levels too high, so such a compound's gap is typically 0.8 to 1.5 eV too narrow, and can close."], "caution": "Some of these results are doubtful; see the notes after them.", "structure": {"cell": {"a": 5.65, "b": 5.115, "c": 7.685, "beta": 95.35}, "sites": [["Cu", "4e", 0.2403, 0.2303, 0.0025], ["Nb", "4e", 0.2584, 0.732, 0.2815], ["O", "4e", 0.0527, 0.0646, 0.8079], ["O", "4e", 0.247, 0.6215, 0.0056], ["O", "4e", 0.437, 0.0549, 0.1917]], "relaxed_in": "r²SCAN", "starting_structure": "a measured one from the Crystallography Open Database"}, "values": {"host_band_gap_eV": 1.82, "stable_charges": [1, 0], "further_charges_may_be_stable": true, "transition_levels": [{"charges": "+1/0", "above_valence_band_eV": 1.82, "below_conduction_band_eV": 0.0, "kind": "shallow donor"}]}, "ground_state": {"method": "r²SCAN", "program": "our DFT code", "energy_above_hull_meV_per_atom": 73, "magnetic_order": "none"}, "notes_on_the_results": {"notes": ["Charges from +1 to −1 were calculated, in a supercell of 80 atoms whose images lie 10.2 Å apart. There, at one mean-value k-point, away from Γ, VASP relaxed twelve defect structures with PBEsol, and then, with r²SCAN, the best at each charge that the defect held. A relaxation stops, often at its first step in the second functional, once it is predicted to gain under 4 meV more in the first or 8 meV in the second, and that gain is counted. One that runs out of steps may have up to 50 meV left. The size correction (after Kumagai and Oba) uses a static permittivity of 35 to 54 by axis. Of three sites it is on the one that is lowest at a charge of +1, by 0.24 and 0.31 eV in PBEsol. Its other charges were started only there, and on another site its levels may differ. Of the six sites that O has, only three were calculated.", "VASP then ran HSE06 on two of the defect's structures and on the perfect cell, with the atoms held. Those are the states that were stable in r²SCAN or might become so, and the hybrid hasn't tested any other charge. The valence-band top is the perfect cell's highest level, moved by r²SCAN's step from its k-point to the true top, and the gap of 1.8 eV is HSE06's by our DFT code.", "As the Fermi level rises through the gap, the defect's charge goes from +1 to 0. (+1/0) is shallow: no deeper state of its electron was found, and a hydrogen-like model with a calculated band mass of 1.3 free-electron masses binds it by under 0.01 eV. No negative state was found to be stable in the gap.", "Counting from the valence-band top, the study from r²SCAN's energies, in the same gap, has (+1/0) shallow, under 0.01 eV from the conduction-band bottom by a hydrogen-like model.", "At a charge of +1, it has 1 Cu at 2.20 Å and 2 Nb at 2.46 to 2.51 Å, where O had 2 Nb at 1.89 to 2.19 Å and 1 Cu at 2.00 Å.", "In HSE06 some of the charge is in a band at a charge of 0, so that state is left out.", "At a charge of +1, HSE06 leaves a force of 0.8 eV/Å, net of any in the perfect cell, on an atom, so that state might gain up to some tenths of an eV by relaxing.", "At a charge of −1 the extra electrons spread widely from each of the search's usual starting structures that settled in PBEsol, whose conduction band lies too low. So four distorted starting structures were relaxed again at a k-point where that band lies 0.22 eV higher. None gave a settled structure with those electrons localised in the gap. A DX centre isn't ruled out.", "These further numbers aren't settled. A state at a charge of 0 isn't counted, since some of the charge is in a band. If it is counted, then by HSE06's own states, at +1 and 0, (+1/0) lies 0.14 eV below the conduction-band bottom. The energy of so spread an electron depends on the cell. At its one k-point, the perfect crystal's lowest empty level lies 0.09 eV above the conduction-band bottom, and the electron gains up to 0.15 eV by exchange with itself.", "The remaining notes are on the crystal's structure and ground state.", "The crystal's relaxation began in space group Pc with 20 atoms in the primitive cell, and ended within 0.03 Å of the higher symmetry of space group P2_1/c.", "Another structure of this formula, a measured one (COD 1530352) in space group C2/m, lies 41 meV per atom below the crystal."], "on_the_method": {"known_error": "Twenty donors' levels were 0.13 eV from measured ones on average, but the eight deeper than 0.1 eV were 0.3 off and the worst 1.2."}}, "run_times": {"this_property": ["Our DFT code, r²SCAN single point (20 atoms, 48 k-points): 16 s on 4 vCPUs (Intel Xeon).", "Our DFT code, r²SCAN single point (20 atoms, 168 k-points): 8 s on 16 vCPUs (AMD EPYC).", "Our DFT code, HSE06 single point with band energies (20 atoms, 72 k-points, bands at 4 k-points): 2.9 min on 16 vCPUs (Intel Xeon).", "Our DFT code, r²SCAN single point with band energies (20 atoms, 80 k-points, bands at 4 k-points): 19 s on 4 vCPUs (Intel Xeon).", "Our DFT code, r²SCAN DFPT Γ-point phonons, permittivity and Born charges with their ground state (20 atoms, 96 k-points, further k-points of its own for the field's response): 1.9 min on 16 vCPUs (AMD EPYC).", "pydefect, finite-size charge corrections, 13 runs: 2 to 4 s each on 4 vCPUs (AMD EPYC), summing to 38 s.", "Its runs, timed or not, include those on the perfect crystal, and the semilocal search for the defect's structures."]}}